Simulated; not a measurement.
{"series": "Loss of an alkene from X in YX3, in the gas", "what_changes": "the ligand X", "about": "These values are gathered from the members' own records, and the series may have further members that aren't given here. A pair of members is compared in the methods that have both. The methods disagree on it if two put it in opposite orders, each by more than any stated margin, and it's otherwise too close to tell if one is within that margin. Signs are counted likewise. A percentage is null where the mean size is within the margin. Agreement between methods doesn't show that they're right.", "quantities": [{"quantity": "the reaction's enthalpy at 298 K, in kJ/mol", "methods_and_checks": ["Single points, in Gaussian bases, on PBE0-D3(BJ) structures, with shared vibrational and spin–orbit terms. CCSD(T) is in a triple-zeta basis, with MP2's correction to quadruple zeta. A member may never have been made. The check that follows covers only the members that are marked as within it. On 16 measured enthalpies of reductive elimination (of H2, CH4, SiH4 or a halogen, mostly from groups 13 and 14), ωB97M-V is off by a mean of 11 kJ/mol (3.7%), and passes the marks that were set beforehand."], "members": [{"member": "Y(NHtBu)3 (X = NHtBu, tert-butylamido)", "ωB97M-V": 63.8, "PBE0-D3(BJ)": 70.9, "r²SCAN-D4": 64.5, "ωB97M(2)": 68.4, "CCSD(T)": 67.0}, {"member": "Y(NEtMe)3 (X = NEtMe, ethylmethylamido)", "ωB97M-V": 82.5, "PBE0-D3(BJ)": 97.2, "r²SCAN-D4": 91.1, "ωB97M(2)": 84.9, "CCSD(T)": 79.8}, {"member": "Y(NEt2)3 (X = NEt2, diethylamido)", "ωB97M-V": 86.2, "PBE0-D3(BJ)": 100.7, "r²SCAN-D4": 92.2, "ωB97M(2)": 87.5, "CCSD(T)": 82.6}, {"member": "Y(NiPr2)3 (X = NiPr2, diisopropylamido)", "ωB97M-V": 81.2, "PBE0-D3(BJ)": 91.0, "r²SCAN-D4": 80.3, "ωB97M(2)": 82.8}, {"member": "Y(OEt)3 (X = OEt, ethoxo)", "ωB97M-V": 56.3, "PBE0-D3(BJ)": 71.8, "r²SCAN-D4": 64.9, "ωB97M(2)": 58.7, "CCSD(T)": 53.5}, {"member": "Y(OiPr)3 (X = OiPr, isopropoxo)", "ωB97M-V": 61.7, "PBE0-D3(BJ)": 72.8, "r²SCAN-D4": 67.8, "ωB97M(2)": 65.0, "CCSD(T)": 61.4}, {"member": "Y(OtBu)3 (X = OtBu, tert-butoxo)", "ωB97M-V": 65.1, "PBE0-D3(BJ)": 71.7, "r²SCAN-D4": 68.4, "ωB97M(2)": 69.1, "CCSD(T)": 66.7}], "agreement": {"margin": 4.0, "all methods": {"on_each_member's_sign": {"agree": 7, "disagree": 0}, "on_each_pair's_order": {"agree": 13, "disagree": 0, "too_close_to_tell": 8}}, "PBE0-D3(BJ) against ωB97M-V": {"on_each_member's_sign": {"agree": 7, "disagree": 0}, "on_each_pair's_order": {"agree": 13, "disagree": 0, "too_close_to_tell": 8}, "mean_difference": 11.3, "mean_absolute_difference_as_percent_of_the_mean_size": 16.0, "mean_absolute_difference_in_changes_between_members_as_percent_of_their_mean_size": 31.3}, "r²SCAN-D4 against ωB97M-V": {"on_each_member's_sign": {"agree": 7, "disagree": 0}, "on_each_pair's_order": {"agree": 13, "disagree": 0, "too_close_to_tell": 8}, "mean_difference": 4.63, "mean_absolute_difference_as_percent_of_the_mean_size": 6.9, "mean_absolute_difference_in_changes_between_members_as_percent_of_their_mean_size": 31.7}, "ωB97M(2) against ωB97M-V": {"on_each_member's_sign": {"agree": 7, "disagree": 0}, "on_each_pair's_order": {"agree": 16, "disagree": 0, "too_close_to_tell": 5}, "mean_difference": 2.8, "mean_absolute_difference_as_percent_of_the_mean_size": 3.9, "mean_absolute_difference_in_changes_between_members_as_percent_of_their_mean_size": 10.5}, "CCSD(T) against ωB97M-V": {"on_each_member's_sign": {"agree": 6, "disagree": 0}, "on_each_pair's_order": {"agree": 11, "disagree": 0, "too_close_to_tell": 4}, "mean_difference": -0.767, "mean_absolute_difference_as_percent_of_the_mean_size": 3.4, "mean_absolute_difference_in_changes_between_members_as_percent_of_their_mean_size": 23.3}}}, {"quantity": "the saddle point's enthalpy over the separate reactants at 298 K, in kJ/mol", "methods_and_checks": ["Single points, in Gaussian bases, on PBE0-D3(BJ) structures, with shared vibrational and spin–orbit terms. CCSD(T) is in a triple-zeta basis, with MP2's correction to quadruple zeta. A member may never have been made. The check that follows covers only the members that are marked as within it. A check on 9 measured activation energies (of β-hydride elimination from alkyls of B, Al and Ga, and of the decay of SiH4, Si2H6 and GeH4) missed its marks, as only 5 gave a saddle in PBE0. With ωB97M-V added for such saddles, 9 of the same cases give one, and ωB97M-V is off by a mean of 10 kJ/mol (6.3%), and most on Si2H6, whose saddle lies under its products. Its changes between like molecules are 83% off, and too few are clear for a verdict."], "members": [{"member": "Y(OEt)3 (X = OEt, ethoxo)", "ωB97M-V": 276.6, "PBE0-D3(BJ)": 273.6, "r²SCAN-D4": 266.1, "ωB97M(2)": 279.0, "CCSD(T)": 280.5}, {"member": "Y(OiPr)3 (X = OiPr, isopropoxo)", "ωB97M-V": 276.6, "PBE0-D3(BJ)": 271.4, "r²SCAN-D4": 262.3, "ωB97M(2)": 279.3, "CCSD(T)": 281.1}, {"member": "Y(OtBu)3 (X = OtBu, tert-butoxo)", "ωB97M-V": 274.8, "PBE0-D3(BJ)": 267.0, "r²SCAN-D4": 252.6, "ωB97M(2)": 276.3, "CCSD(T)": 280.2}], "agreement": {"margin": 4.0, "all methods": {"on_each_member's_sign": {"agree": 3, "disagree": 0}, "on_each_pair's_order": {"agree": 0, "disagree": 0, "too_close_to_tell": 3}}, "PBE0-D3(BJ) against ωB97M-V": {"on_each_member's_sign": {"agree": 3, "disagree": 0}, "on_each_pair's_order": {"agree": 0, "disagree": 0, "too_close_to_tell": 3}, "mean_difference": -5.33, "mean_absolute_difference_as_percent_of_the_mean_size": 1.9, "mean_absolute_difference_in_changes_between_members_as_percent_of_their_mean_size": null}, "r²SCAN-D4 against ωB97M-V": {"on_each_member's_sign": {"agree": 3, "disagree": 0}, "on_each_pair's_order": {"agree": 0, "disagree": 0, "too_close_to_tell": 3}, "mean_difference": -15.7, "mean_absolute_difference_as_percent_of_the_mean_size": 5.7, "mean_absolute_difference_in_changes_between_members_as_percent_of_their_mean_size": null}, "ωB97M(2) against ωB97M-V": {"on_each_member's_sign": {"agree": 3, "disagree": 0}, "on_each_pair's_order": {"agree": 0, "disagree": 0, "too_close_to_tell": 3}, "mean_difference": 2.2, "mean_absolute_difference_as_percent_of_the_mean_size": 0.8, "mean_absolute_difference_in_changes_between_members_as_percent_of_their_mean_size": null}, "CCSD(T) against ωB97M-V": {"on_each_member's_sign": {"agree": 3, "disagree": 0}, "on_each_pair's_order": {"agree": 0, "disagree": 0, "too_close_to_tell": 3}, "mean_difference": 4.6, "mean_absolute_difference_as_percent_of_the_mean_size": 1.7, "mean_absolute_difference_in_changes_between_members_as_percent_of_their_mean_size": null}}}]}